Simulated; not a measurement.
{"formula": "ZrRh4Al3", "space_group": "R-3m", "property": "optical response and colour of a metal", "method": {"name": "r²SCAN", "program": "dft", "known_error": "In our tests on 21 metals, its reflectance near 633 nm missed the measured one by 4 percentage points in the median, but by 19 to 28 in copper, TiN and AuAl₂, and in an earlier test by 38 in VN."}, "notes": ["The spectrum is that of independent particles, without local fields or spin–orbit coupling. The free electrons' damping isn't calculated, but taken as 0.1 eV. The transitions between bands are smeared by 0.1 eV, and their lifetimes, which would smooth peaks and dips, are left out.", "A reflectance is a flat surface's at normal incidence, and the colour is that of its mirror reflection in daylight. They and ε are means over polarisations. The film is free-standing and has that mean ε, and the sunlight is AM1.5G. The sphere is far smaller than the wavelength, and a value for a range is a mean over photon energy. The dip is the lowest clear local minimum from 390 to 750 nm, and its place is only rough.", "The lowest plasmon is taken as the first energy at which ε₁ rises through zero with an ε₂ under 2, or under 5 if that zero is sharp. The strongest peak of energy loss can lie far higher. Over 8 eV ε₁ often grazes zero, so the plasmon can be many eV wide, and another zero could have counted. Its energy hasn't been tested against measurement."], "values": {"unscreened_plasma_energy_of_free_electrons_eV": 3.76, "least_unscreened_plasma_energy_over_polarisations_eV": 3.19, "polarisation_of_plasmon_and_onset": "across c", "lowest_plasmon_eV": 18.86, "interband_onset_eV": null, "reflectance_percent": {"450 nm": 40, "550 nm": 47, "633 nm": 49, "650 nm": 49}, "permittivity_at_633_nm": {"ε1": 5.4, "ε2": 19}, "dip_in_reflectance": {"wavelength_nm": 400, "reflectance_percent": 40}, "interband_ε2": {"0.5 eV": 35, "0.75 eV": 24, "1 eV": 20, "1.25 eV": 18, "1.5 eV": 16, "2 eV": 18, "3 eV": 12, "5 eV": 10}, "colour_CIELAB": {"L*": 74, "a*": 1, "b*": 7, "C*": 7}, "sunlight_absorbed_by_an_opaque_piece_percent": 51, "daylight_through_a_10_nm_film_percent": 28, "width_of_hyperbolic_range_eV": 0.0, "absorption_of_a_small_sphere_in_water_um2_per_um3": {"400 to 700 nm": 14, "700 to 1350 nm": 6.3}, "mean_interband_ε2_from_800_to_2500_nm": 21}, "structure": {"cell": {"a": 4.323, "c": 21.383}, "sites": [["Zr", "3a", 0, 0, 0], ["Rh", "6c", 0, 0, 0.1274], ["Rh", "6c", 0, 0, 0.381], ["Al", "3b", 0, 0, 0.5], ["Al", "6c", 0, 0, 0.247]], "relaxed_in": "r²SCAN", "starting_structure": "a calculated one from the Alexandria database"}, "ground_state": {"method": "r²SCAN", "program": "dft", "energy_above_hull_meV_per_atom": 38, "magnetic_order": "none"}, "notes_on_the_results": {"notes": ["The free electrons' plasma energy is 3.76 eV (4.0 across c and 3.2 along c). The plasmon is given for light polarised across c, where the crystal conducts best. That polarisation's ε₁ first rises through zero at 1.11 eV, but with an ε₂ of 19 that is too damped to count as a plasmon. The lowest zero that is sharp, or has little loss, is the plasmon at 18.86 eV.", "Up to 8 eV, the mean ε₂ of the transitions between bands has a local peak of 15 at 3.7 eV. For light polarised across c, the ε₂ of the transitions between bands is already over 1 at 0.3 eV, the lowest energy that is looked at, so no onset is given. A clear window, in which it stays under 1 just above the plasmon, is looked for only where the plasmon lies under 5 eV.", "At 633 nm, depending on the polarisation, it reflects 48% across c and 51% along c, a contrast of 3 points.", "The absorption of a small sphere of it in water has no strong, clear peak between 0.5 and 5 eV, but rises to 46 μm² per μm³ by 5 eV. The sphere's plasmon needs ε₁ near −3.5 and a small ε₂.", "From 4.44 eV to 5.37 eV, ε₁ is negative for one polarisation and positive for another, and that is the widest of several such stretches. But to count as hyperbolic it has to be larger in size than ε₂ in both, and no such range is 0.05 eV wide. Within that stretch it comes nearest at 4.65 eV, where ε is −1.1 + 11i across c and 1.0 + 10i along c."]}, "run_times": {"this_property": ["r²SCAN single point with independent-particle optics (8 atoms, 500 k-points, 106 bands, k·p interpolation between the k-points): 59 s on 4 vCPUs (AMD EPYC)."]}}